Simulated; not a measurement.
{"title": "HCl breaking the Ge–Ge back bond of (*Ge)₂(*SiCl)GeCl, on Si₀.₅Ge₀.₅(100)-(2×1), with one Cl on each dimer atom, at site 3", "sort": "cleavage of a back bond", "process": "chemical etching, by neutral molecules or atoms in a vacuum, with no ions, light or solvent", "equation": "(*Ge)₂(*SiCl)GeCl + HCl(g) → (*Ge)(*SiCl)GeCl₂ + *GeH", "notation": "A star marks an atom that is bound to the rest of the solid, a dot a dangling bond, and (g) one molecule or atom in the gas.", "surface": "Si₀.₅Ge₀.₅(100)-(2×1), with one Cl on each dimer atom.", "molecules": ["HCl, hydrogen chloride"], "series": [{"series": "A molecule breaks one of a surface atom's bonds (the proton's relay: none; the surface: Si₀.₅Ge₀.₅(100)-(2×1), with one Cl on each dimer atom; the site: 3; the bond: to *Ge (a back bond); the atom's end groups: Cl; the atom's bonds to the solid: 3)", "what_changes": "the etchant", "here": "HCl"}, {"series": "A molecule breaks one of a surface atom's bonds (the etchant: HCl; the proton's relay: none; the surface: Si₀.₅Ge₀.₅(100)-(2×1), with one Cl on each dimer atom; the site: 3; the atom's end groups: Cl; the atom's bonds to the solid: 3; the kind of bond: one to the solid)", "what_changes": "the bond", "here": "to *Ge (a back bond)"}, {"series": "A molecule breaks one of a surface atom's bonds (the etchant: HCl; the proton's relay: none; the atom's end groups: Cl; the atom's bonds to the solid: 3; the kind of bond: one to the solid)", "what_changes": "the surface and its site, and where an atom has unlike bonds the one that breaks", "here": "Si₀.₅Ge₀.₅(100)-(2×1), with one Cl on each dimer atom; site 3; (*Ge)₂(*SiCl)GeCl; bond to *Ge (a back bond)"}, {"series": "A molecule breaks one of a surface atom's bonds (the etchant: HCl; the proton's relay: none; the surface: Si₀.₅Ge₀.₅(100)-(2×1), with one Cl on each dimer atom; the site: 3; the atom's end groups at first: Cl; the kind of bond: one to the solid; the earlier steps' gas: HCl)", "what_changes": "the number of earlier steps on that atom, and where an atom has unlike bonds the one that breaks", "here": "0, (*Ge)₂(*SiCl)GeCl, bond to *Ge (a back bond)"}, {"series": "A molecule breaks one of a surface atom's bonds (the etchant: HCl; the proton's relay: none; the surface: Si₀.₅Ge₀.₅(100)-(2×1), with one Cl on each dimer atom; the site: 3; the atom's end groups at first: Cl; the kind of bond: one to the solid; the earlier steps' gas: Cl₂)", "what_changes": "the number of earlier steps on that atom, and where an atom has unlike bonds the one that breaks", "here": "0, (*Ge)₂(*SiCl)GeCl, bond to *Ge (a back bond)"}, {"series": "A molecule breaks one of a surface atom's bonds (the etchant: HX; the proton's relay: none; the surface: Si₀.₅Ge₀.₅(100)-(2×1), with one X on each dimer atom; the site: atom 52, (*Ge)₂(*SiX)GeX; the bond: to *Ge (a back bond); the atom's end groups: X; the atom's bonds to the solid: 3)", "what_changes": "the halogen X", "here": "Cl"}], "method": {"slab": "The slab was cut from the bulk crystal, with 7 atomic layers and an H-capped back. The lowest 2 layers and their H are held. For this record DFT relaxed all but the 32 held atoms of the slab's 80 (Ge₂₈Si₂₈H₁₆Cl₈), in a periodic cell of 11.07 by 11.07 Å at 90° (1.22 nm²) that is 27.5 Å high. The cell's sides and the held atoms' places were set beforehand, with our DFT code, another plane-wave PAW code.", "dft": "Plane-wave PAW DFT in VASP 6.6.1, with a cutoff of 500 eV, a 2×2 mesh of k-points shifted from Γ by 0.5 and 0.5 of a step, Gaussian smearing of 0.01 eV and a dipole correction. Each gas is one molecule in a box, at the same cutoff. The PAW datasets are VASP's Cl_h, Ge_GW, Ge_d, H_GW and Si, whose projectors are applied in real space on slabs. Of an element's two, the one with the d shell as valence is for its atoms in the bonds that the search named, those that leave, those bound to N, O or F before the step, and a gas's. Structures were converged on r²SCAN+rVV10's own forces, to 0.03 eV/Å unless a doubt says otherwise, by our optimiser, in which a learned potential only chooses the next point. Each energy is then a single point from a fresh start, with its total moment held at a whole number. Where a closed shell on a slab had orbitals that polarise easily, or a narrow gap, a start with opposed moments was tried too, and a triplet if that won, if the gap was narrow or, in r²SCAN+rVV10, if one atom had filled and empty levels close together. A molecule with a small gap was tried at other total moments. Other methods began from r²SCAN+rVV10's moments, and on a slab kept an open shell's total. The lowest state is given, and that search can miss a lower one. The values in HSE06-D3(BJ), rev-vdW-DF2 and RPBE are such single points on r²SCAN+rVV10's structures, and not those methods' own minima or saddles. RPBE has no dispersion term, so can put a state that dispersion binds, as it does a large adsorbed molecule, far too high. Short launches in RPBE start each run, seed its spins, and print the charges of r²SCAN+rVV10's orbitals, which they then hold still. Their energies and forces, of which VASP can warn, aren't used. HSE06's exact exchange is on VASP's coarser grid (PRECFOCK = Fast), which by an estimate puts about 1% of such cases off by 0.02 to 0.05 eV, or over 10% of a small value.", "search": "Paths were searched with the potential PET-MAD (PET-MAD-S 1.6, learned from r²SCAN without spin), with D3(BJ) added. From 2 choices of reacting atoms it relaxed 96 poses with the bonds half made, tried to climb from 2 of them to saddles, and drove the bonds from 10 other starts, and found 4 paths, repeats included. 4 of the lowest paths were then tried in DFT. Each saddle has a negative curvature in DFT, and was followed down on both sides. A lower path, or another reaction altogether, may exist. Any barrier between the gas and the path's start wasn't searched for in DFT. Beside those counts, a second search from 22 new starts, with another learned potential, offered DFT two further paths. The lowest product was also sought by a second search, from new starts. ", "zero_point_terms": "They are harmonic, from the vibrations of 11 atoms at and around the reacting bonds, with all the others held. DFT's are from central differences of 0.03 Å, which soften the turning of an X–H, so that a free H₂'s or HF's reads up to about 200i cm⁻¹. "}, "known_errors": ["Where 17 saddles from the same search were set against experiments, mostly for small molecules on silicon and metals, r²SCAN+rVV10's energy from the gas was off by 0.38 eV on average (70% of their mean size), and too low in 16. Against seven measured activation energies of eliminations from silanes, halodisilanes and germanes in the gas, r²SCAN+rVV10 with zero-point terms was off by 0.18 eV on average (8%), and missed our mark on the changes between like reactions (0.28 eV off, or about 100% of their mean size). On those molecules ωB97M-V (7%) and CCSD(T) (5%) met our marks. The highest step of one atom's removal didn't predict the measured activation energies of eight whole etches of Si and SiO₂, and missed our mark. Three of those, all by halogens or their atoms, had a stage for which no path to a stable product was found, and the other five were off by 0.8 eV on average (about 80%). These checks, and any counts of repeated searches, are from calculations in our DFT code, another code. The quickest 26 of 28 steps that were searched afresh in both codes had the same sort of outcome, though in one a search found only a part of the path. Their r²SCAN+rVV10 barriers and other energies differed by a mean 0.018 eV (under 2%), and by at most 0.05 eV but for two reaction energies (0.13 and 0.28 eV), whose searches probably found different products. The other 2 weren't compared.", "In a random 44 steps with a whole barrier, a harder search from another seed moved that by a mean 0.04 eV (3%), and lowered no highest saddle by over 0.05 eV, but in two it found only a barrier 0.3 or 0.5 eV (5 or 48%) higher. Of eight with a partial or stray path, it lowered one by 1.05 eV (75% of those barriers' mean). Of 11 with no barrier, it gave a saddle in one. ", "Energies are electronic ones, extrapolated to no smearing, with no zero-point, thermal or entropy terms and no spin–orbit coupling. They hold for this slab and coverage, and the slab's size wasn't varied for this case."], "doubts": ["The alloy is one random arrangement, with each layer half Ge and every dimer Si–Ge, whereas Ge gathers at a real face."], "reacting_bonds": {"mechanism_searched": "The reacting Ge atom gains Cl, and the Ge atom from which it parts gains H.", "site_and_mechanism": "directly", "bonds_to_form": ["Ge52–Cl81", "Ge44–H82"], "bonds_to_break": ["Cl81–H82", "Ge52–Ge44"]}, "outcome": "4 saddles were found on the path. On the way other bonds change, and later change back (in intermediate 1, Si47–Cl81 and Ge52–H82 formed; in intermediate 2, Ge44–Cl81 formed; in intermediate 3, Si55–Cl81 formed). At its highest saddle the H enters the bond while the Cl goes to a third atom. The acid then adds across the bond the other way round, and the H and the Cl change places. ", "values": [{"quantity": "barrier", "definition": "The energy of saddle 1 less that of the adsorbed complex. It's the path's largest rise from a minimum to a later saddle. The path itself starts 0.21 eV above the latter, and no barrier between those two was calculated. Each method takes its own largest such value, among the sound states that it calculated, so in rev-vdW-DF2 it's from the adsorbed complex to saddle 4.", "eV": {"r²SCAN+rVV10": 1.47, "HSE06-D3(BJ)": 1.59, "rev-vdW-DF2": 1.31, "RPBE": 1.96}, "agreement": "The slab's 3 methods with dispersion span 0.28 eV, or 19% of r²SCAN+rVV10's value.", "zero_point_term_to_add_eV": {"r²SCAN+rVV10": -0.08}}, {"quantity": "saddle's energy from the gas", "definition": "The energy of saddle 1 less that of the reactants apart. It's negative where the saddle lies below the gas's level.", "eV": {"r²SCAN+rVV10": 1.3, "HSE06-D3(BJ)": 1.43, "rev-vdW-DF2": 1.15, "RPBE": 2.02}, "agreement": "The slab's 3 methods with dispersion agree on the sign, and span 0.28 eV, or 22% of r²SCAN+rVV10's value. RPBE, without dispersion, has the same sign as r²SCAN+rVV10.", "zero_point_term_to_add_eV": {"r²SCAN+rVV10": -0.05}}, {"quantity": "reverse barrier", "definition": "The energy of saddle 1 less that of the path's end. It's the largest such rise on the way back from the path's end.", "eV": {"r²SCAN+rVV10": 0.76, "HSE06-D3(BJ)": 0.8, "rev-vdW-DF2": 0.61, "RPBE": 0.71}, "agreement": "The slab's 3 methods with dispersion span 0.19 eV, or 25% of r²SCAN+rVV10's value.", "zero_point_term_to_add_eV": {"r²SCAN+rVV10": -0.1}}, {"quantity": "largest rise", "definition": "Each method's own largest rise from one state to a later one, between the reactants and the products, among the states that it calculated. In r²SCAN+rVV10 it's from the adsorbed complex to saddle 1.", "eV": {"r²SCAN+rVV10": 1.47, "HSE06-D3(BJ)": 1.59, "rev-vdW-DF2": 1.31, "RPBE": 2.02}, "agreement": "The slab's 3 methods with dispersion span 0.28 eV, or 19% of r²SCAN+rVV10's value.", "zero_point_term_to_add_eV": {"r²SCAN+rVV10": -0.08}}, {"quantity": "adsorption energy", "definition": "The energy of the adsorbed complex less that of the reactants apart. It's negative where the gas binds, before it reacts. Only places near the reacting sites were searched.", "eV": {"r²SCAN+rVV10": -0.17, "HSE06-D3(BJ)": -0.17, "rev-vdW-DF2": -0.15, "RPBE": 0.06}, "agreement": "The slab's 3 methods with dispersion agree on the sign, and span 0.02 eV, or 12% of r²SCAN+rVV10's value. RPBE, without dispersion, has the opposite sign to r²SCAN+rVV10.", "zero_point_term_to_add_eV": {"r²SCAN+rVV10": 0.02}}, {"quantity": "reaction energy", "definition": "The energy of the path's end less that of the reactants apart. It's negative where the step releases energy. The product is the minimum in which this path ends, and may not be the lowest.", "eV": {"r²SCAN+rVV10": 0.54, "HSE06-D3(BJ)": 0.63, "rev-vdW-DF2": 0.54, "RPBE": 1.32}, "agreement": "The slab's 3 methods with dispersion agree on the sign, and span 0.09 eV, or 17% of r²SCAN+rVV10's value. RPBE, without dispersion, has the same sign as r²SCAN+rVV10.", "zero_point_term_to_add_eV": {"r²SCAN+rVV10": 0.05}}, {"quantity": "reaction energy to the lowest product found", "definition": "The same equation's energy, to the lowest product of a separate search over sites and conformers, which a learned potential proposed and DFT relaxed. No path to that product is given. This case's series take this value. Its route or site: directly. In it Ge45 is bonded to H82, Si40, Si53 and Si37; Ge52 is bonded to Cl81, Cl76, Si49 and Ge44; Cl81 is bonded to Ge52; H82 is bonded to Ge45.", "eV": {"r²SCAN+rVV10": 0.32, "HSE06-D3(BJ)": 0.41, "rev-vdW-DF2": 0.27, "RPBE": 1.04}, "agreement": "The slab's 3 methods with dispersion agree on the sign, and span 0.14 eV, or 44% of r²SCAN+rVV10's value. RPBE, without dispersion, has the same sign as r²SCAN+rVV10."}], "rate_constants": {"about": "log₁₀ of rates in s⁻¹ over one saddle at one site, by harmonic transition-state theory. Each takes its method's energies, and r²SCAN+rVV10's quantum vibrations of the atoms that the zero-point terms cover, with those under 50 cm⁻¹ raised to that. The spread is that of the methods with dispersion. It isn't the whole error, since tunnelling, other paths, anharmonic motion and the other atoms' entropy are left out. None is given where a barrier is too low for the theory, or from a molecule that the method binds by under 3kT. They haven't been checked against measurements, and aren't rates of growth or etching.", "tables": [{"of": "From the gas over saddle 1. It's for a free site and an ideal gas at 1 Torr, and holds while adsorbed molecules mostly desorb again. None is given where they would mostly fill the site.", "rates": [{"celsius": 25, "log10_per_second": {"r²SCAN+rVV10": -18.3, "HSE06-D3(BJ)": -20.4, "rev-vdW-DF2": -15.7, "RPBE": -30.5}, "spread_in_decades": 4.7}, {"celsius": 250, "log10_per_second": {"r²SCAN+rVV10": -9.2, "HSE06-D3(BJ)": -10.4, "rev-vdW-DF2": -7.7, "RPBE": -16.1}, "spread_in_decades": 2.7}, {"celsius": 600, "log10_per_second": {"r²SCAN+rVV10": -4.2, "HSE06-D3(BJ)": -4.9, "rev-vdW-DF2": -3.3, "RPBE": -8.3}, "spread_in_decades": 1.6}]}, {"of": "From the adsorbed complex over saddle 1. The molecule can desorb instead, so this doesn't rank gases by how readily they react.", "rates": [{"celsius": 25, "log10_per_second": {"r²SCAN+rVV10": -12.1, "HSE06-D3(BJ)": -14.2, "rev-vdW-DF2": -9.3, "RPBE": null}, "spread_in_decades": 4.9}, {"celsius": 250, "log10_per_second": {"r²SCAN+rVV10": -2.1, "HSE06-D3(BJ)": -3.3, "rev-vdW-DF2": null, "RPBE": null}}]}, {"of": "Backwards from the path's end over saddle 1.", "rates": [{"celsius": 25, "log10_per_second": {"r²SCAN+rVV10": 1.6, "HSE06-D3(BJ)": 0.9, "rev-vdW-DF2": 4.2, "RPBE": 2.5}, "spread_in_decades": 3.3}, {"celsius": 250, "log10_per_second": {"r²SCAN+rVV10": 6.6, "HSE06-D3(BJ)": 6.2, "rev-vdW-DF2": 8.1, "RPBE": 7.1}, "spread_in_decades": 1.9}, {"celsius": 600, "log10_per_second": {"r²SCAN+rVV10": 9.3, "HSE06-D3(BJ)": 9.1, "rev-vdW-DF2": 10.2, "RPBE": 9.6}, "spread_in_decades": 1.1}]}]}, "states": {"about": "All of these are r²SCAN+rVV10's, unless a key names another method. An atom's number is its place in the cell, and a bonded neighbour is any atom within about 1.3 times the sum of the covalent radii, which at a saddle can be a mere contact. Energies count from the surface before the step, with any arriving gas far away. An imaginary wavenumber is from DFT's curvature along a direction that the optimiser's model gave, so its size is roughly a lower limit. Stiff vibrations are the harmonic ones above 1300 cm⁻¹, of the atoms around the reacting bonds alone. A slab's gap and edges are those of the whole thin slab at its k-points, surface states and underside included, so they aren't the material's own. Those points omit Γ, so they can overstate even the slab's gap, and serve only to compare states. Where a molecule has no bound empty level, its LUMO is a state of its box. The dipole is the whole cell's, and is positive where its positive end is on top. Bader's charges are left out where their basins were doubtful, and on a slab with covalent bonds between like atoms, where their signs can mislead. Hirshfeld's are on another scale, and are usually several times smaller. ", "in_order": [{"state": "the surface before the step", "is": "a minimum", "lengths_Å": {"Ge52–Ge44": 2.44}, "bonded_neighbours_Å": {"Ge44": "Si51 2.39, Ge36 2.44, Ge52 2.44, Ge39 2.45", "Ge52": "Cl76 2.16, Ge44 2.44, Ge45 2.45, Si49 2.47"}, "hirshfeld_charges_e": {"Ge44": -0.01, "Ge52": 0.11}, "gap_eV": {"r²SCAN+rVV10": 1.48, "HSE06-D3(BJ)": 1.89}, "band_edges_from_the_vacuum_eV": {"r²SCAN+rVV10": {"highest_filled": -6.31, "lowest_empty": -4.82}, "HSE06-D3(BJ)": {"highest_filled": -6.6, "lowest_empty": -4.71}}, "dipole_e_Å": -0.9}, {"state": "the arriving gas", "is": "a molecule of HCl", "lengths_Å": {"Cl81–H82": 1.28}, "stiff_vibrations_per_cm": [2979], "bonded_neighbours_Å": {"Cl81": "H82 1.28", "H82": "Cl81 1.28"}, "hirshfeld_charges_e": {"Cl81": -0.11, "H82": 0.11}, "homo_lumo_gap_eV": {"r²SCAN+rVV10": 7.79, "HSE06-D3(BJ)": 8.3}}, {"state": "the adsorbed complex", "is": "a minimum off the path, the lowest that was found with the gas whole, which may lie at another site", "energy_eV": -0.17, "lengths_Å": {"Cl81–H82": 1.28, "H82–Cl80": 2.57, "H82–Cl79": 2.97}, "stiff_vibrations_per_cm": [2901], "bonded_neighbours_Å": {"Cl79": "Si55 2.05", "Cl80": "Ge56 2.18", "Cl81": "H82 1.28", "H82": "Cl81 1.28"}, "hirshfeld_charges_e": {"Cl79": -0.06, "Cl80": -0.12, "Cl81": -0.12, "H82": 0.06}, "gap_eV": {"r²SCAN+rVV10": 1.48, "HSE06-D3(BJ)": 1.89}, "dipole_e_Å": -1.09}, {"state": "the path's start", "is": "a minimum", "energy_eV": 0.04, "lengths_Å": {"Ge52–Cl81": 3.88, "Ge44–H82": 3.34, "Cl81–H82": 1.31, "Ge52–Ge44": 2.45}}, {"state": "saddle 1", "is": "a saddle", "energy_eV": 1.3, "lengths_Å": {"Ge52–Cl81": 3.59, "Ge44–H82": 1.76, "Cl81–H82": 1.87, "Ge52–Ge44": 2.74}, "angles_deg": {"H82–Cl81–Ge52": 18, "Ge44–Ge52–Cl81": 57, "Cl81–H82–Ge44": 118, "Ge52–Ge44–H82": 43}, "imaginary_wavenumber_per_cm": 636, "bonded_neighbours_Å": {"Ge44": "H82 1.76, Si51 2.40, Ge36 2.44, Ge39 2.46, Ge52 2.74", "Ge52": "H82 1.90, Cl76 2.15, Ge45 2.45, Ge44 2.74, Si49 2.48", "Cl81": "Si47 2.45", "H82": "Ge44 1.76, Ge52 1.90"}, "hirshfeld_charges_e": {"Ge44": 0.04, "Ge52": 0.16, "Cl81": -0.11, "H82": -0.02}, "gap_eV": {"r²SCAN+rVV10": 1.44, "HSE06-D3(BJ)": 1.81}, "dipole_e_Å": -0.91, "other_bonds_since_the_reactants": "Si47–Cl81 formed"}, {"state": "intermediate 1", "is": "a minimum", "energy_eV": 0.99, "lengths_Å": {"Ge52–Cl81": 3.91, "Ge44–H82": 1.67, "Cl81–H82": 2.72, "Ge52–Ge44": 3.19}, "other_bonds_since_the_reactants": "Si47–Cl81 and Ge52–H82 formed"}, {"state": "saddle 2", "is": "a saddle", "energy_eV": 1.14, "lengths_Å": {"Ge52–Cl81": 3.63, "Ge44–H82": 1.73, "Cl81–H82": 2.64, "Ge52–Ge44": 3.26}, "angles_deg": {"H82–Cl81–Ge52": 24, "Ge44–Ge52–Cl81": 44, "Cl81–H82–Ge44": 70, "Ge52–Ge44–H82": 13}, "stiff_vibrations_per_cm": [1788], "bonded_neighbours_Å": {"Ge44": "H82 1.73, Si51 2.39, Ge39 2.44, Ge36 2.52, Cl81 2.61", "Ge52": "H82 1.62, Cl76 2.13, Si49 2.43, Ge45 2.46", "Cl81": "Ge44 2.61, Si47 2.63", "H82": "Ge52 1.62, Ge44 1.73"}, "hirshfeld_charges_e": {"Ge44": 0.11, "Ge52": 0.19, "Cl81": -0.17, "H82": -0.08}, "gap_eV": {"r²SCAN+rVV10": 1.19, "HSE06-D3(BJ)": 1.58}, "dipole_e_Å": -0.89, "other_bonds_since_the_reactants": "Si47–Cl81 formed"}, {"state": "intermediate 2", "is": "a minimum", "energy_eV": 0.96, "lengths_Å": {"Ge52–Cl81": 3.08, "Ge44–H82": 2.35, "Cl81–H82": 2.56, "Ge52–Ge44": 3.41}, "other_bonds_since_the_reactants": "Ge44–Cl81 and Ge52–H82 formed"}, {"state": "saddle 3", "is": "a saddle", "energy_eV": 1.28, "lengths_Å": {"Ge52–Cl81": 2.98, "Ge44–H82": 1.74, "Cl81–H82": 2.63, "Ge52–Ge44": 3.21}, "angles_deg": {"H82–Cl81–Ge52": 33, "Ge44–Ge52–Cl81": 55, "Cl81–H82–Ge44": 79, "Ge52–Ge44–H82": 18}, "stiff_vibrations_per_cm": [1632], "bonded_neighbours_Å": {"Ge44": "H82 1.74, Si51 2.39, Ge39 2.44, Ge36 2.46", "Ge52": "H82 1.64, Cl76 2.14, Si49 2.43, Ge45 2.47", "Cl81": "none", "H82": "Ge52 1.64, Ge44 1.74"}, "hirshfeld_charges_e": {"Ge44": 0.11, "Ge52": 0.19, "Cl81": -0.21, "H82": -0.08}, "gap_eV": {"r²SCAN+rVV10": 1.22, "HSE06-D3(BJ)": 1.63}, "dipole_e_Å": -0.93}, {"state": "intermediate 3", "is": "a minimum", "energy_eV": 1.08, "lengths_Å": {"Ge52–Cl81": 3.14, "Ge44–H82": 1.69, "Cl81–H82": 2.68, "Ge52–Ge44": 3.23}, "other_bonds_since_the_reactants": "Ge52–H82 and Si55–Cl81 formed"}, {"state": "saddle 4", "is": "a saddle", "energy_eV": 1.26, "lengths_Å": {"Ge52–Cl81": 2.6, "Ge44–H82": 1.65, "Cl81–H82": 2.62, "Ge52–Ge44": 3.22}, "angles_deg": {"H82–Cl81–Ge52": 38, "Ge44–Ge52–Cl81": 69, "Cl81–H82–Ge44": 100, "Ge52–Ge44–H82": 17}, "stiff_vibrations_per_cm": [1668], "bonded_neighbours_Å": {"Ge44": "H82 1.65, Si51 2.37, Ge36 2.42, Ge39 2.43", "Ge52": "H82 1.71, Cl76 2.15, Cl81 2.60, Ge45 2.45, Si49 2.52", "Cl81": "Ge52 2.60", "H82": "Ge44 1.65, Ge52 1.71"}, "hirshfeld_charges_e": {"Ge44": 0.08, "Ge52": 0.21, "Cl81": -0.2, "H82": -0.08}, "gap_eV": {"r²SCAN+rVV10": 1.22, "HSE06-D3(BJ)": 1.65}, "dipole_e_Å": -0.96}, {"state": "the path's end", "is": "a minimum", "energy_eV": 0.54, "lengths_Å": {"Ge52–Cl81": 2.17, "Ge44–H82": 1.53, "Cl81–H82": 2.65, "Ge52–Ge44": 3.58}, "stiff_vibrations_per_cm": [2072], "bonded_neighbours_Å": {"Ge44": "H82 1.53, Si51 2.39, Ge39 2.41, Ge36 2.42", "Ge52": "Cl81 2.17, Cl76 2.19, Si49 2.47, Ge45 2.56", "Cl81": "Ge52 2.17", "H82": "Ge44 1.53"}, "hirshfeld_charges_e": {"Ge44": 0.03, "Ge52": 0.2, "Cl81": -0.11, "H82": -0.09}, "gap_eV": {"r²SCAN+rVV10": 1.54, "HSE06-D3(BJ)": 1.96}, "dipole_e_Å": -0.94}]}, "structures": {"about": "Positions in Å of the reacting groups and the atoms that hold them, with the vacuum along +z. The minima and saddles are r²SCAN+rVV10's. The slab is periodic in its plane, so two bonded atoms may be printed a cell apart.", "the path's start": "Ge36 5.56 2.74 12.39; Ge39 8.34 -0.01 12.70; Ge44 6.82 1.40 14.04; Ge45 9.65 4.22 13.83; Si47 9.78 -1.43 14.03; Si49 5.98 5.14 15.09; Si51 4.91 0.48 15.18; Ge52 7.73 3.41 15.11; Cl76 8.26 3.21 17.24; Cl81 8.30 -0.09 16.68; H82 8.41 1.19 16.97", "saddle 1": "Ge36 5.52 2.85 12.36; Ge39 8.36 -0.05 12.62; Ge44 6.71 1.32 13.84; Ge45 9.67 4.22 13.84; Si47 9.65 -1.27 14.27; Si49 5.95 5.13 15.10; Si51 4.91 0.43 15.15; Ge52 7.77 3.46 15.20; Cl76 8.22 3.26 17.30; Cl81 8.56 0.06 16.02; H82 7.85 1.56 15.16", "saddle 2": "Ge36 5.62 2.74 12.44; Ge39 8.38 -0.09 12.54; Ge44 6.78 1.09 13.95; Ge45 9.65 4.26 13.88; Si47 9.71 -1.31 14.11; Si49 5.92 5.31 15.16; Si51 4.88 0.38 15.19; Ge52 7.81 3.81 15.44; Cl76 8.25 3.45 17.50; Cl81 8.42 0.24 15.79; H82 7.11 2.41 15.03", "saddle 3": "Ge36 5.57 2.78 12.40; Ge39 8.40 -0.08 12.57; Ge44 6.79 1.22 13.86; Ge45 9.63 4.27 13.91; Si47 9.82 -1.42 13.96; Si49 5.91 5.34 15.16; Si51 4.96 0.39 15.16; Ge52 7.78 3.81 15.47; Cl76 8.10 3.64 17.57; Cl81 9.20 1.18 15.40; H82 6.93 2.47 15.06", "saddle 4": "Ge36 5.51 2.80 12.34; Ge39 8.39 -0.05 12.63; Ge44 6.66 1.22 13.76; Ge45 9.69 4.30 13.85; Si47 9.81 -1.43 13.99; Si49 6.01 5.16 15.18; Si51 4.92 0.36 15.13; Ge52 7.98 3.61 15.46; Cl76 8.19 3.72 17.60; Cl81 9.46 1.47 15.51; H82 7.03 2.28 14.97", "the path's end": "Ge36 5.53 2.76 12.34; Ge39 8.33 -0.08 12.53; Ge44 6.81 1.31 13.80; Ge45 9.65 4.30 14.05; Si47 9.79 -1.43 13.86; Si49 5.88 5.23 15.19; Si51 5.03 0.44 15.13; Ge52 7.90 4.00 15.89; Cl76 8.38 5.39 17.51; Cl81 7.82 2.19 17.07; H82 7.79 2.31 14.42"}, "run_times": ["search for the step's paths with the learned potential PET-MAD and D3(BJ) (82 atoms): 985 s on 16 vCPUs (Intel Xeon).", "starts for a second search with the learned potential PET-MAD and D3(BJ) (82 atoms): 272 s on 8 vCPUs (AMD EPYC).", "searches for saddles and their ends with a learned potential, and not DFT (82 atoms): 111 s on one shared H100.", "single points on a second search's paths with the learned potential PET-MAD and D3(BJ) (82 atoms): 27 s on 4 vCPUs (AMD EPYC).", "r²SCAN+rVV10 relaxation in VASP, with the learned potential PET-MAD choosing the steps, 9 runs (80 to 82 atoms): 201 to 689 s each on 32 vCPUs (AMD EPYC, Intel Xeon).", "r²SCAN+rVV10 single point in VASP, after a rough start in RPBE, 21 runs (80 to 82 atoms): 249 to 488 s each on 32 vCPUs (AMD EPYC, Intel Xeon).", "r²SCAN+rVV10 relaxation of a molecule in VASP, with the learned potential PET-MAD choosing the steps (2 atoms): 57 s on 8 vCPUs (AMD EPYC).", "r²SCAN+rVV10 single point of a molecule in VASP, after a rough start in RPBE (2 atoms): 91 s on 8 vCPUs (AMD EPYC).", "r²SCAN+rVV10 search for saddles and their ends in VASP, with the learned potential PET-MAD choosing the steps (82 atoms): 11,262 s on 32 vCPUs (Intel Xeon).", "search for the lowest product with the learned potential PET-MAD and D3(BJ) (82 atoms): 189 s on 16 vCPUs (AMD EPYC).", "first guesses at the step's saddles with the learned potential PET-MAD and D3(BJ) (82 atoms): 368 s on 16 vCPUs (AMD EPYC).", "relaxations with a learned potential, and not DFT (82 atoms): 10 s on one shared H100.", "checks of the proposed structures with the learned potential PET-MAD and D3(BJ) (82 atoms): 25 s on 8 vCPUs (AMD EPYC).", "rev-vdW-DF2 single point of a molecule in VASP, after a rough start in RPBE (2 atoms): 48 s on 8 vCPUs (AMD EPYC).", "RPBE single point of a molecule in VASP, after a rough start in RPBE (2 atoms): 26 s on 8 vCPUs (AMD EPYC).", "HSE06-D3(BJ) single point of a molecule in VASP, after a rough start in RPBE (2 atoms): 37 s on 8 vCPUs (AMD EPYC).", "rev-vdW-DF2 single point in VASP, after a rough start in RPBE, 10 runs (80 to 82 atoms): 238 to 566 s each on 16 vCPUs (AMD EPYC, Intel Xeon).", "RPBE single point in VASP, after a rough start in RPBE, 10 runs (80 to 82 atoms): 176 to 269 s each on 16 vCPUs (AMD EPYC, Intel Xeon).", "HSE06-D3(BJ) single point in VASP, after a rough start in RPBE, 10 runs (80 to 82 atoms): 790 to 4,106 s each on 32 vCPUs (AMD EPYC, Intel Xeon).", "r²SCAN+rVV10 force constants by finite differences in VASP, 11 runs (80 to 82 atoms): 3,648 to 10,672 s each on 32 vCPUs (AMD EPYC, Intel Xeon).", "r²SCAN+rVV10 force constants by finite differences in VASP (2 atoms): 359 s on 8 vCPUs (AMD EPYC).", "r²SCAN+rVV10 search for a saddle and its ends in VASP, with the learned potential PET-MAD choosing the steps, 4 runs (82 atoms): 1,275 to 1,564 s each on 32 vCPUs (AMD EPYC)."]}